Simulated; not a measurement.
{"material": "amorphous Cu₆₂Y₃₈", "nominal_atomic_percent": {"Cu": 62.0, "Y": 38.0}, "how_its_cells_were_made": "The learned potential PET-MAD-S 1.6 cooled 6 melts of about 100 atoms (starting temperature 1600 to 1800 K) at 12 to 14 K/ps, with its pressure corrected to DFT's, to 45% of their starting temperature, and then to 300 K in a few ps. VASP, in r²SCAN at one k-point, without spin, then relaxed each glass's atoms and volume at 0 K. So fast a quench leaves more disorder than a real glass has, and the composition may really crystallise or unmix.", "cell": "Number 1 of 6. One cell's values scatter about the glass's.", "atoms_in_the_cell": {"Cu": 62, "Y": 38}, "structure": {"method": "A learned potential's quench, relaxed in r²SCAN by VASP.", "cubic_cell_side_angstrom": 12.387, "positions_angstrom": {"Cu": [[2.55, 3.93, 7.36], [6.13, 2.51, 9.81], [3.45, 4.13, 2.61], [4.47, 11.88, 8.2], [10.16, 4.93, 8.46], [10.98, 11.77, 12.0], [9.64, 2.47, 7.18], [0.95, 3.17, 10.51], [9.0, 10.62, 11.32], [0.91, 7.34, 2.5], [1.78, 1.12, 6.69], [9.76, 9.27, 5.02], [12.04, 6.46, 4.38], [3.2, 11.82, 10.46], [11.43, 1.8, 5.41], [1.78, 2.0, 1.8], [10.91, 3.21, 10.06], [1.95, 1.17, 11.72], [11.78, 9.88, 6.55], [9.05, 4.65, 1.64], [7.17, 10.57, 0.66], [4.66, 10.05, 9.8], [5.48, 7.92, 9.33], [0.41, 7.01, 12.24], [1.9, 5.55, 3.98], [11.03, 6.74, 1.68], [5.01, 3.86, 7.96], [10.99, 7.83, 10.86], [8.65, 0.29, 0.14], [2.92, 4.5, 9.92], [8.27, 10.96, 8.96], [7.01, 9.51, 10.51], [10.73, 4.45, 5.67], [0.94, 8.35, 7.93], [6.01, 6.8, 7.19], [3.71, 9.39, 7.54], [9.34, 9.37, 7.4], [7.19, 12.14, 4.85], [1.05, 5.62, 6.3], [11.94, 8.99, 3.93], [4.12, 1.9, 3.24], [6.37, 6.65, 4.69], [8.09, 7.68, 6.19], [5.97, 2.1, 4.79], [3.27, 6.51, 11.2], [4.76, 8.37, 5.46], [2.61, 12.34, 3.06], [4.0, 2.04, 6.42], [0.54, 12.13, 1.5], [11.84, 0.34, 7.45], [2.45, 8.15, 0.76], [4.14, 9.99, 3.19], [8.41, 3.48, 9.3], [1.74, 9.81, 2.75], [6.67, 6.94, 2.16], [7.27, 5.69, 0.17], [4.75, 5.44, 0.65], [0.17, 0.87, 9.77], [11.64, 1.38, 2.96], [9.94, 8.82, 2.7], [9.43, 2.16, 1.73], [0.87, 11.41, 11.25]], "Y": [[9.6, 0.88, 9.64], [8.68, 8.14, 0.37], [3.96, 7.11, 2.88], [3.33, 11.2, 0.72], [8.9, 2.31, 4.37], [1.92, 8.46, 5.32], [7.79, 4.69, 6.79], [6.38, 4.18, 2.63], [11.75, 1.98, 0.12], [0.43, 5.93, 9.54], [4.47, 4.64, 5.34], [10.23, 5.29, 11.63], [11.52, 4.19, 2.88], [1.82, 4.85, 0.55], [6.18, 12.2, 10.79], [6.69, 1.27, 7.39], [11.15, 10.19, 9.43], [9.76, 11.64, 2.48], [6.47, 9.86, 7.22], [7.0, 9.45, 3.58], [12.09, 9.46, 0.78], [0.34, 11.7, 4.57], [5.77, 5.25, 10.22], [7.84, 2.9, 12.01], [4.22, 11.77, 5.31], [8.43, 7.4, 9.29], [6.43, 0.45, 2.27], [12.34, 3.12, 7.69], [1.71, 2.73, 4.53], [5.29, 8.32, 12.26], [2.15, 8.89, 10.46], [9.08, 6.42, 3.83], [9.54, 11.87, 6.24], [10.96, 7.12, 6.83], [3.36, 6.59, 7.96], [3.23, 1.88, 9.19], [1.65, 11.15, 8.04], [4.26, 2.52, 0.17]]}}, "density": {"method": "The volume that VASP's r²SCAN gave after the learned potential's quench.", "known_error": "Against 31 measured amorphous metals it was 3% high on average, and its root-mean-square error in a change was 9%.", "g_per_cm3": 6.39}, "resistivity": {"method": "Calculated by the Kubo–Greenwood formula, in r²SCAN without spin, by our plane-wave PAW DFT code, at 500 eV on a shifted 3×3×3 mesh. The formula's delta function is broadened to a half-width of 0.1 eV at 1/e of its height. The conductivity is averaged over the axes. The structure is VASP's relaxed one, with no thermal motion, so the temperature enters only by the Fermi function. Spin–orbit coupling, localisation beyond the cell, and a real sample's impurities, voids and surfaces are left out.", "known_error": "It narrowly missed our bar on 93 measured amorphous metals with under 40% of Mn, Fe and Co. It was about 10% low on average, and the root-mean-square error of the logarithm was 26% (32% among films), against 53% for one constant. By a split made afterwards, the 71 that are based on transition metals give 21% against 28%, with 83% of clearly different pairs in the right order, where our bar is 85%. All ten that measure over 300 µΩ cm came out at 0.4 to 0.7 of that. Only one of the 93 held nitrogen, and none was a boride or phosphide of an early transition metal.", "cautions": ["Some of these results are doubtful; see the notes after them."], "at_300_k_microohm_cm": 156.0, "at_other_broadenings_microohm_cm": {"0.05 eV": 172.0, "0.2 eV": 146.0, "0.4 eV": 148.0}, "notes_on_the_results": {"cautions": ["In this cell, the program found no broadening at which the conductivity is level at 300 K.", "Among the checked alloys that were calculated at 100 to 200 µΩ cm, one constant did as well as this method (22%), so a small difference from another such alloy may not be real."]}}, "density_of_states": {"method": "Our sums over the same levels, in r²SCAN without spin, by our plane-wave PAW DFT code, each broadened by exp(−x²/s²) with s = 0.15 eV, and counting both spins.", "known_error": "It wasn't checked against measurements. A measured Sommerfeld coefficient is larger than the bare one, by the electrons' coupling to vibrations and spins.", "at_the_fermi_level_per_ev_and_atom": 0.66}, "run_times": ["r²SCAN ground state and Kubo–Greenwood sums in our DFT code (100 atoms): 474 s on 16 vCPUs (AMD EPYC)."]}